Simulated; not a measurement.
{"formula": "CsBrF4", "space_group": "Immm", "property": "relaxed structure and formation energy", "method": {"name": "r²SCAN", "program": "dft", "known_error": "On oxides and halides in our tests, it missed measured formation enthalpies by 0.07 eV per atom and volumes by 1% on average. Its competing phases and elements may have used one too. Put on one zero, their energies agreed within 0.13 meV per atom in nine of ten, but about one magnetic run in fifty ended in another state."}, "notes": ["A learned potential took the relaxation's first steps, and DFT finished it. No distortion of lower symmetry was looked for, except any that an order of spins or orbitals brings, so the crystal may be unstable against one.", "The hull is built from a list of measured and predicted phases of these elements, in the same method. Most of those were relaxed by a learned potential and then loosely by DFT, which in a few left the potential's cell as it was.", "A label such as Br1 counts that element's sites, in the structure's order.", "The formation energy is relative to bcc Cs, solid Br₂ and F₂ molecules.", "The gap of a halide in r²SCAN is typically 25 to 35% too narrow, by our tests."], "structure": {"cell": {"a": 5.538, "b": 6.924, "c": 12.302}, "sites": [["Cs", "4i", 0, 0, 0.2164], ["Br", "2b", 0, 0.5, 0.5], ["Br", "2d", 0.5, 0, 0.5], ["F", "4g", 0, 0.2247, 0], ["F", "4j", 0.5, 0, 0.3436], ["F", "8l", 0, 0.308, 0.3881]], "relaxed_in": "r²SCAN", "before_relaxation": {"source": "a calculated one from the Materials Project", "space_group": "Immm", "cell": {"a": 5.497, "b": 6.892, "c": 12.279}, "sites": [["Cs", "4i", 0, 0, 0.2166], ["Br", "2b", 0, 0.5, 0.5], ["Br", "2d", 0.5, 0, 0.5], ["F", "4g", 0, 0.2233, 0], ["F", "4j", 0.5, 0, 0.3431], ["F", "8l", 0, 0.3067, 0.3879]]}}, "values": {"formation_energy_eV_per_atom": -1.752, "energy_above_hull_meV_per_atom": 0, "cohesive_energy_eV_per_atom": 2.67, "band_gap_eV": 3.86, "gap_is_direct": true, "least_direct_gap_eV": 3.86, "density_g_per_cm3": 4.07, "volume_Å3_per_atom": 19.66, "magnetic_order": "none", "dimensions_of_bonding": 3, "is_polar": false, "nearest_neighbours_Å": {"Br–F": 1.91, "Cs–F": 3.0}, "neighbours": {"Cs": "12 F at 3.00 to 3.54 Å [distorted CsF₁₂ anticuboctahedron]", "Br1": "4 F at 1.91 Å [BrF₄ square]", "Br2": "4 F (2 at 1.91 and 2 at 1.92 Å) [BrF₄ square]", "F1": "1 Br at 1.91 Å and 2 Cs at 3.08 Å", "F2": "1 Br at 1.92 Å and 4 Cs (2 at 3.18 and 2 at 3.54 Å)", "F3": "1 Br at 1.91 Å and 3 Cs (1 at 3.00 and 2 at 3.33 Å)"}, "shortest_distances_of_other_pairs_Å": {"Cs–Br": 3.84}, "lowest_mixture_of_other_formulas": [{"formula": "CsBrF6", "space_group": "R-3", "share_of_atoms": 0.667, "formation_energy_eV_per_atom": -1.589, "structure_is_from": "the Materials Project"}, {"formula": "CsBrF2", "space_group": "R-3m", "share_of_atoms": 0.333, "formation_energy_eV_per_atom": -1.898, "structure_is_from": "our own calculations"}], "energy_above_that_mixture_meV_per_atom": -60}, "notes_on_the_results": {"notes": ["Another structure of this formula, one from Alexandria in space group C2/c, lies 7 meV per atom above the crystal.", "The relaxed crystal is itself among the listed phases, one from the Materials Project, and the Materials Project or the COD lists a sample in its space group.", "No moments survive from a start with parallel spins.", "The band gap is direct, at the zone-boundary point k = (0, 0, 1). The conduction bands are as low at Γ, to within 0.01 eV. Here k is in the reciprocal axes of the conventional cell."]}, "run_times": {"relaxation_and_ground_state": ["r²SCAN single point, 2 runs (12 atoms): 8 s (48 k-points, spin-polarised) and 9 s (147 k-points) on 4 vCPUs (AMD EPYC).", "r²SCAN relaxation (12 atoms, 48 k-points, 5 steps): 12 s on 4 vCPUs (AMD EPYC).", "r²SCAN single point with band energies, 2 runs (12 atoms, 48 k-points): 5 s (bands at 8 k-points) and 11 s (bands at 63 k-points) on 4 vCPUs (AMD EPYC).", "Together these used 3.0 vCPU-minutes."]}}